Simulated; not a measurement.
{"formula": "ZnNiGeO4", "space_group": "P4_122", "property": "magnetic ground state among collinear orders", "method": {"name": "r²SCAN+U (U = 2.4 eV on Ni)", "program": "dft", "known_error": "On oxides and halides with a U in our tests, it told rightly whether a magnet has a net moment or is an antiferromagnet in 158 of 184, missed measured ordered moments by 0.3 μB on average, and gave an order to 10 of 11 that really have none. Its competing phases and elements may have used any of our builds. Put on one zero, their energies agreed within 0.13 meV per atom in nine of ten, but about one magnetic run in fifty ended in another state."}, "notes": ["The moments are spins alone, and a site's is that within a sphere whose radius is about 0.4 of its atom's shortest bond.", "A label such as O1 counts that element's sites, in the structure's order.", "In our tests on oxides of divalent Mn or Ni, the gap in r²SCAN with a U was mostly too narrow, by up to 1.8 eV."], "caution": "Some of these results are doubtful; see the notes after them.", "values": {"magnetic_order": "antiferromagnetic", "kind_of_order_is_decided_in_this_method": true, "net_moment_μB_per_formula_unit": 0.0, "site_moments_μB": {"Ni": [1.7, -1.7], "O1": [0.03, -0.03], "O2": [0.07, -0.07]}, "list_of_orders": [{"order": "the ground state's order (spins opposed in none of the Ni–Ni pairs at 2.92 Å, 3/4 at 5.07 Å and all at 5.86 Å)", "energy_meV_per_magnetic_atom": -2.7}, {"order": "spins opposed in half of the Ni–Ni pairs at 2.92 Å, half at 5.07 Å and all at 5.86 Å", "energy_meV_per_magnetic_atom": -1.1}, {"order": "parallel spins", "energy_meV_per_magnetic_atom": 0}, {"order": "spins opposed in all of the Ni–Ni pairs at 2.92 Å, 1/4 at 5.07 Å and all at 5.86 Å", "energy_meV_per_magnetic_atom": 0.4}]}, "structure": {"cell": {"a": 5.858, "c": 8.282}, "sites": [["Zn", "4a", 0, 0.2508, 0], ["Ni", "4b", 0.5, 0.2507, 0], ["Ge", "4c", 0.2515, 0.2515, 0.375], ["O", "8d", -0.0016, 0.2524, 0.7474], ["O", "8d", 0.2526, 0.4983, 0.5007]], "relaxed_in": "r²SCAN+U (U = 2.4 eV on Ni)", "starting_structure": "a calculated one from the Open Quantum Materials Database"}, "ground_state": {"method": "r²SCAN+U", "program": "dft", "energy_above_hull_meV_per_atom": 48}, "notes_on_the_results": {"notes": ["By their coarse meshes of k-points, the list's energies can be several meV off.", "The crystal lies 48 meV per atom above another structure of this formula, one from OQMD in space group P4_122 too but with its atoms arranged differently.", "Spins are parallel out to 2.92 Å, and opposed in 3/4 of the Ni–Ni pairs at 5.07 Å and in all at 5.86 Å. The spins form (110) layers 2.1 Å apart, two up and two down.", "This is the lowest state found from eight collinear starts. The list's distances and energies, per Ni, are from rougher runs with fewer k-points, on the structure relaxed from parallel spins. With the full k-points, and relaxed only where that promised a gain, this state lies 2.7 meV per Ni below parallel spins. Relaxing this order promised next to no gain, so its structure is the one to which the parallel start relaxed. The list leaves out further states, from +2.7 up."]}}